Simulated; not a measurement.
{"formula": "Fr2LiMoF6", "space_group": "Fm-3m", "property": "refractive index and optical absorption", "method": {"name": "r²SCAN+U by independent particles, moved to HSE06's gap, without excitons, local fields, phonons or spin–orbit coupling", "program": "dft", "known_error": "We have no test on magnets, and in our tests on 54 other crystals with direct gaps over 1.2 eV, it missed the refractive index measured below the gap by 3% on average."}, "notes": ["In a magnet one shift for all transitions is crude, and those within an ion's own shell, which colour many such crystals, are missing.", "Spin–orbit coupling, which is left out, may change the gap and this spectrum.", "The onsets share the error of HSE06's gap. In our one test on a magnet of a 4d or 5d metal HSE06's gap was about 2 eV wider than the measured one, and in 44 magnetic insulators of 3d metals it missed by 0.7 eV on average.", "The remaining notes are on the crystal's structure and ground state.", "Nearly all the compounds of Fr from which the hull is built are copies of like elements' compounds, so a missing competing phase is likelier than usual.", "The gap in r²SCAN+U may be too narrow, but a U on Mo or W can also open a gap in a crystal that is really a metal.", "r²SCAN+U can choose the wrong magnetic order, or give one to a crystal that really has none."], "caution": "The crystal's structure or ground state is in some doubt; see the notes after the results.", "values": {"refractive_index_at_long_wavelengths": 1.65, "electronic_permittivity": 2.73, "refractive_index_at_589_nm": 1.67, "abbe_number": 63, "onset_of_direct_absorption_at_1_per_μm_eV": 7.43, "onset_above_band_gap_eV": 2.92, "onset_of_direct_absorption_at_10_per_μm_eV": 7.82, "direct_absorption_at_589_nm_per_μm": 0, "efficiency_of_an_ideal_solar_cell_0.5_μm_thick_by_direct_absorption_percent": 0.0}, "structure": {"cell": {"a": 8.822}, "sites": [["Fr", "8c", 0.25, 0.25, 0.25], ["Li", "4a", 0, 0, 0], ["Mo", "4b", 0.5, 0.5, 0.5], ["F", "24e", 0.2628, 0, 0]], "relaxed_in": "r²SCAN+U (U = 2.7 eV on Mo)", "starting_structure": "a guess, made by putting other elements into another crystal's structure, with its cell estimated from like compounds, by learned potentials and a fit to DFT's volumes"}, "ground_state": {"method": "r²SCAN+U", "program": "dft", "energy_above_hull_meV_per_atom": 32, "magnetic_order": "ferromagnetic", "kind_of_order_is_decided_in_this_method": false}, "notes_on_the_results": {"notes": ["Every transition is moved down by 0.05 eV, which makes the least direct gap 4.86 eV, as in HSE06. The band gap in HSE06 is 4.51 eV, and without a phonon or the flip of a spin nothing is absorbed between the two.", "The transition across r²SCAN+U's least direct gap, at X, is forbidden or nearly so: its Kane energy 2|p|²/m is under 0.01 eV. No transition at that point up to 3.0 eV higher has a mean Kane energy of 1 eV.", "Direct absorption that is under 1 per μm, but can still matter in a thick piece, begins at the least direct gap of 4.86 eV.", "Up to 12 eV, the mean ε₂, smoothed by 0.1 eV, has peaks of 2.1 at 8.3 eV, 3.2 at 9.0 eV and 3.9 at 10.6 eV.", "The remaining notes are on the crystal's structure and ground state.", "The magnetic order is undecided, since the lowest states are too close to rank with confidence.", "The gap depends on the order: in r²SCAN+U and on the same k-points, another state, with opposed spins and no net moment, has a gap that is 0.09 eV wider."]}, "run_times": {"this_property": ["HSE06 single point with band energies (10 atoms, 3×3×3 k-mesh, bands at 4 k-points, spin-polarised): 28 s on 16 vCPUs (Intel Xeon).", "PBEsol+U single point (10 atoms, 16 k-points, spin-polarised): 5 s on 4 vCPUs (Intel Xeon).", "HSE06 single point (10 atoms, 3×3×3 k-mesh, spin-polarised): 6 s on 16 vCPUs (AMD EPYC).", "r²SCAN+U single point with independent-particle optics, 2 runs (10 atoms, 6×6×6 k-mesh, spin-polarised): 32 s (1 k-point for the optics, 27 empty bands) and 3.5 min (40 empty bands, k·p interpolation between the k-points) on 4 vCPUs (Intel Xeon).", "Together these used 26 vCPU-minutes."]}}